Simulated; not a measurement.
{"formula": "AgZr2(PO4)3", "space_group": "R-3c", "property": "Seebeck coefficient against doping and temperature", "of": {"carriers": "electrons"}, "method": {"name": "Boltzmann equation at a constant relaxation time, on r²SCAN's bands with spin–orbit coupling", "program": "The DFT code and BoltzTraP2 26.3.1", "known_error": "In our only tests with gaps over 1 eV in r²SCAN, on three oxides and TiCoSb, whose gaps reach 2.2 eV, it fell short of all 14 measured coefficients, typically by a third."}, "notes": ["BoltzTraP2 interpolated the bands from 19 k-points that symmetry leaves distinct, and misses further points near the edges by about 4 meV.", "Each mass is that of one parabolic band with as many electrons and the same conductivity or Seebeck coefficient.", "The values without an axis are for grains of all orientations side by side.", "While one sign of carrier conducts, the coefficient depends on how the relaxation time changes with energy, and not on its length. The second set of values has scattering in proportion to the density of states, which in doped crystals missed measurements by more, nearly always falling short, and sometimes had the wrong sign.", "Doping only moves the Fermi level in the static crystal's bands, which is crude at 10²¹ per cm³. Phonon drag and polarons are left out, and whether the crystal can be so doped or so heated isn't calculated.", "The remaining notes are on the crystal's structure and ground state.", "r²SCAN puts Cu's and Ag's filled d levels too high, so such a compound's gap is typically 0.8 to 1.5 eV too narrow, and can close."], "caution": "Some of these results are doubtful; see the notes after them.", "structure": {"cell": {"a": 8.877, "c": 22.802}, "sites": [["Ag", "6b", 0, 0, 0], ["Zr", "12c", 0, 0, 0.1449], ["P", "18e", 0.2896, 0, 0.25], ["O", "36f", 0.0156, 0.1992, 0.1951], ["O", "36f", 0.0248, 0.1957, 0.9127]], "relaxed_in": "r²SCAN", "starting_structure": "a calculated one from the Materials Cloud three-dimensional crystals database, as copied in the data set Massive Atomic Diversity"}, "values": {"net_doping_per_cm3": [1e+18, 1e+19, 1e+20, 1e+21], "seebeck_coefficient_microvolt_per_K": {"300 K": [-690, -492, -299, -116], "600 K": [-776, -577, -380, -187], "900 K": [-827, -629, -431, -237]}, "seebeck_coefficient_with_scattering_by_density_of_states_microvolt_per_K": {"300 K": [-528, -331, -142, -7], "600 K": [-671, -472, -276, -98], "900 K": [-748, -550, -353, -169]}, "seebeck_coefficient_by_axis_microvolt_per_K": {"a": {"300 K": [-708, -510, -317, -130], "600 K": [-785, -587, -389, -194], "900 K": [-833, -635, -437, -242]}, "c": {"300 K": [-678, -480, -286, -104], "600 K": [-767, -569, -371, -179], "900 K": [-821, -623, -425, -232]}}, "conductivity_over_relaxation_time_1e18_per_ohm_m_s": {"300 K": [0.0049, 0.049, 0.47, 3.3], "600 K": [0.0024, 0.024, 0.23, 2.0], "900 K": [0.0017, 0.017, 0.17, 1.5]}, "conductivity_over_relaxation_time_by_axis_1e18_per_ohm_m_s": {"a": {"300 K": [0.0031, 0.031, 0.3, 2.3], "600 K": [0.0017, 0.017, 0.16, 1.4], "900 K": [0.0012, 0.012, 0.12, 1.1]}, "c": {"300 K": [0.0086, 0.086, 0.8, 5.3], "600 K": [0.0038, 0.038, 0.37, 3.1], "900 K": [0.0026, 0.026, 0.26, 2.3]}}, "fermi_level_above_the_conduction_band_bottom_eV": {"300 K": [-0.14, -0.08, -0.02, 0.05], "600 K": [-0.36, -0.24, -0.12, 0.01], "900 K": [-0.6, -0.42, -0.24, -0.05]}, "conductivity_mass_in_electron_masses": {"300 K": [5.7, 5.7, 6.1, 8.5], "600 K": [12, 12, 12, 14], "900 K": [17, 17, 17, 18]}, "seebeck_mass_in_electron_masses": {"300 K": [4.6, 4.6, 4.7, 4.3], "600 K": [4.4, 4.4, 4.4, 4.3], "900 K": [4.4, 4.4, 4.4, 4.4]}, "highest_power_factor_over_relaxation_time_1e10_W_per_m_K2_s": {"300 K": 5.8, "600 K": 6.9, "900 K": 8.6}, "doping_at_that_power_factor_per_cm3": {"300 K": 4e+20, "600 K": 9e+20, "900 K": 1e+21}, "seebeck_coefficient_at_that_power_factor_microvolt_per_K": {"300 K": -189, "600 K": -193, "900 K": -237}, "gap_of_these_bands_eV": 4.35}, "ground_state": {"method": "r²SCAN", "program": "dft", "energy_above_hull_meV_per_atom": 0, "magnetic_order": "none"}, "notes_on_the_results": {"notes": ["The electrons are so heavy that they may hop rather than move in bands, which the calculation assumes.", "The bands have a gap of 4.35 eV, against a gap of 4.42 eV without spin–orbit coupling.", "Within 0.3 eV of their bottom, the conduction bands have minima at Γ (one valley), at the zone-boundary point k = (0, 0, 1.5) (one valley, 0.13 eV higher), at Γ (one valley, 0.18 eV higher) and at Γ (one valley, 0.23 eV higher). Here k is in the reciprocal axes of the conventional cell. Valleys with a barrier of under 15 meV between them count as one.", "The highest power factor is sought among the dopings of 10¹⁷ to 10²¹ per cm³ that give the coefficient the carriers' own sign, and leave the Fermi level within 0.5 eV of the gap. At 900 K it is still rising at one of those limits."]}, "run_times": {"this_property": ["r²SCAN+SOC single point with band energies, 2 runs (36 atoms, 25 k-points): 29 s (bands at 16 k-points) and 44 s (bands at 27 k-points) on 16 vCPUs (AMD EPYC).", "BoltzTraP2, band interpolation and Boltzmann transport (36 atoms, 28 bands, 19 irreducible k-points): 5 s on 4 vCPUs (AMD EPYC).", "BoltzTraP2, band interpolation and search for valleys (36 atoms, 28 bands, 19 irreducible k-points): 2 s on 4 vCPUs (AMD EPYC).", "Together these used 20 vCPU-minutes."]}}